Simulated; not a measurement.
{"formula": "Li2CoSiO4", "space_group": "Pmn2_1", "property": "effective masses", "method": {"name": "r²SCAN+U without spin–orbit coupling or phonons, as the bare bands' conductivity masses, averaged over each edge's carriers at 300 K", "program": "The DFT code and BoltzTraP2 26.3.1"}, "notes": ["A carrier's mass is the harmonic mean over directions.", "The distance to the next band is the least at one k-point, among the states within 0.1 eV of the edge.", "The masses are averaged over magnetic domains.", "The moments are held in their order, which a real crystal may have lost at 300 K. Another order, even of nearly the same energy, can halve or double a heavy mass.", "Values are capped at 50 mₑ. A heavier mass is only rough, and the interpolation's noise can make it far too light.", "These masses can depend strongly on the U, and with the same U two codes differed by a quarter in one of our tests. Real carriers in such a crystal may hop as small polarons, which are left out.", "The remaining notes are on the crystal's structure and ground state.", "In our tests on oxides, the gap in r²SCAN with a U missed measured ones by 0.5 eV on average, and was about as often too wide as too narrow.", "r²SCAN+U can choose the wrong magnetic order, or give one to a crystal that really has none."], "caution": "Some of these results are doubtful; see the notes after them.", "structure": {"cell": {"a": 6.137, "b": 5.371, "c": 4.922}, "sites": [["Li", "4b", 0.2483, 0.1668, 0], ["Co", "2a", 0, 0.3389, 0.499], ["Si", "2a", 0, 0.6741, 0.9926], ["O", "2a", 0, 0.3827, 0.0942], ["O", "2a", 0, 0.6767, 0.6602], ["O", "4b", 0.2179, 0.8188, 0.1028]], "relaxed_in": "r²SCAN+U (U = 2.3 eV on Co)", "starting_structure": "a calculated one from the Materials Project"}, "values": {"electron_mass_mₑ": 21, "electron_masses_by_direction_mₑ": {"along a": 12, "along c": 21, "along b": "over 50"}, "electron_density_of_states_mass_mₑ": 17, "effective_density_of_conduction_states_at_300_K_per_cm3": 1.8e+21, "distance_to_the_next_conduction_band_of_its_spin_eV": 0.0, "hole_mass_mₑ": 15, "hole_masses_by_direction_mₑ": {"along a": 8.5, "along c": 14, "along b": "over 50"}, "hole_density_of_states_mass_mₑ": 12, "effective_density_of_valence_states_at_300_K_per_cm3": 1.1e+21, "distance_to_the_next_valence_band_of_its_spin_eV": 0.03}, "ground_state": {"method": "r²SCAN+U", "program": "dft", "energy_above_hull_meV_per_atom": 0, "magnetic_order": "antiferromagnetic"}, "notes_on_the_results": {"notes": ["Electrons: 11.5 mₑ along a, 21.1 along c and 140 along b, with a harmonic mean of 21.2. Their density-of-states mass, with all bands and valleys, is 17.0 mₑ. At the edge's own wavevector, the next band of its spin lies 0.15 eV higher. Among the states within 0.1 eV of the edge, that vertical distance falls to zero.", "Holes: 8.52 mₑ along a, 13.9 along c and 200 along b, with a harmonic mean of 15.5. Their density-of-states mass, with all bands and valleys, is 12.5 mₑ. At the edge's own wavevector, the next band of its spin lies 0.23 eV lower. Among the states within 0.1 eV of the edge, that vertical distance falls to about 0.03 eV.", "The magnetic cell is twice as large as the crystal's primitive cell. That folds the bands, so the next band can be the same one, brought from another wavevector."], "on_the_method": {"known_error": "We have no test on magnets or on bands as narrow as its electrons' and holes', whose masses depend strongly on the functional and the U, and whose real carriers often hop as small polarons."}}, "run_times": {"this_property": ["r²SCAN+U single point with band energies, 4 runs (32 atoms, 120 k-points, spin-polarised): from 1.8 min (bands at 63 k-points) to 4.6 min (bands at 320 k-points) on 16 vCPUs (Intel Xeon), summing to 12 min.", "BoltzTraP2, band interpolation and Boltzmann transport (32 atoms, 22 bands, 264 irreducible k-points): 10 s on 4 vCPUs (Intel Xeon).", "Together these used 3.2 vCPU-hours."]}}